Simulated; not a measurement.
{"fragment": "CNH2", "formula": "CH2N", "face": "Mo₅Si₃(110)", "about": "Part of a network of reactions for the thermal atomic layer deposition of Mo5Si3 on itself. The slab was cut from the crystal at rev-vdW-DF2's lattice (a = 9.661, c = 4.905 Å), and is 6.8 Å thick, with its lowest 39% of atoms held and Si outermost. In rev-vdW-DF2 it had the lowest surface energy of 18 endings of 3 low-index faces that aren't polar, each in its smallest cell, at chemical potentials midway between those of the film's equilibria with its two neighbouring solids. In rev-vdW-DF2's tests of this slab with Cl, CO and an adatom, a finer k-mesh than the energies' moved an energy of adsorption by up to 0.01 eV (0.7%), a wider cell (where the site was the same) by 0.010 eV (0.5%), and more held layers by 0.11 eV (5.8%), where the percentages are of those energies' mean size.", "method": "Plane-wave PAW DFT. rev-vdW-DF2 made the structures and vibrations, from starts that learned potentials proposed, and r²SCAN+rVV10, optB88-vdW and RPBE are single points on those structures. optB88-vdW is close kin to rev-vdW-DF2, so their agreement shows little, and RPBE has no dispersion, so it binds large fragments too weakly. A star marks what is adsorbed. Each fragment is alone in its cell on a clean face, where a film that grows is crowded and rough. Energies are electronic, with no zero-point energy unless they say so. The slab is Mo30Si24, with its lowest 21 atoms held, in a cell of 1.01 nm² by 22.5 Å, with a dipole correction. Its k-mesh is 2×2 shifted for structures and 3×3 for energies, which are extrapolated from a Gaussian smearing of 0.2 eV. Each energy had a search for lower electronic states. rev-vdW-DF2's also tested for a magnet, and the other methods have spin only where it found one. Free molecules and solids were relaxed in rev-vdW-DF2 too, in cells and meshes of their own, and each method has one cutoff for them and the slab. Atoms count as bonded within 1.22 times the sum of their covalent radii plus 0.1 Å, and hollows of different stacking aren't told apart. Wavenumbers are with the slab held still, so by the reduced mass the stretch of a bond to one of its atoms is too low, by up to about half where that atom is much the lighter.", "search": "The learned potential PET-MAD relaxed 40 starts, which were made by docking it at random sites. It then tried 16 changes to the lowest. Another learned potential relaxed 96 more starts. DFT relaxed 3 of the proposed structures.", "known_errors": ["Against 9 binding energies of H, O and small molecules on Ru, Rh and Ir, derived from measurements, the mean absolute error was 0.33 eV (29% of the mean size) in rev-vdW-DF2, 0.49 (43%) in r²SCAN+rVV10, 0.33 (29%) in optB88-vdW and 0.29 (25%) in RPBE. In rev-vdW-DF2, all of them were too strong. RPBE's error is mostly that of NH₃ and two alkanes, which it binds too weakly or not at all. In rev-vdW-DF2, 7 differences between them of over 0.2 eV (0.61 on average) were 25% off, and 100% had the right sign. So rev-vdW-DF2 missed our pass mark (0.2 eV and 25%, with differences under 50% off and 85% right in sign). Trends between faces are barely tested. No measured case had a halogen, a precursor or a large ligand, or was on Mo or a compound.", "A random 75 early fragments were searched again, about three times as hard and from another seed. In rev-vdW-DF2 that found a state over 0.1 eV lower (3% of a mean formation energy) in 6 of them, by at most 0.8 eV. The larger ones among them had had about 50 to 65 starts on PET-MAD, where later ones have 112."], "formation_energy_eV": {"reaction": "CH4(g) + NH3(g) → CNH2* + 2.5 H2(g)", "rev-vdW-DF2": 0.87, "r²SCAN+rVV10": 1.06, "optB88-vdW": 0.85, "RPBE": 1.46, "range": "0.61 eV, 58% of their mean size (0.21 eV without RPBE)", "signs": "agree"}, "in_rev-vdW-DF2": {"bonded": "C to 2 Mo", "bonds_to_the_slab_Å": {"C1–Mo(s)": [2.05, 2.05]}, "own_bonds_Å": {"C1–N2": 1.32, "N2–H3": 1.02, "N2–H4": 1.02}, "bader_charge_e": -0.42, "bader_charges_e": {"C1": -0.05, "N2": -1.16, "H3": 0.39, "H4": 0.39}, "work_function_eV": {"clean": 4.92, "with_it": 4.17}, "d_band_centre_of_the_bonded_atoms_when_clean_eV": -0.32, "largest_move_of_a_slab_atom_Å": 0.17, "wavenumbers_cm-1": "56 169 383 420 482 496 539 1108 1397 1576 3367 3468", "poses_and_their_eV_above_it_on_the_structures_mesh": [["C to 2 Mo", 0.0], ["C to 2 Mo and 1 Si; N to 1 Mo", 0.34], ["C to 1 Mo and 2 Si; N to 1 Mo", 0.47]], "structure_Å": "C1 0.00 0.00 0.70; N2 0.00 0.00 2.03; H3 0.58 0.64 2.56; H4 -0.60 -0.63 2.56; Mo(s) 0.92 0.98 -0.85; Mo(s) -0.91 -0.99 -0.85"}, "run_times": ["a search for a fragment's poses with the learned potential PET-MAD (58 atoms): 162 s on 16 vCPUs (AMD EPYC).", "relaxations with a learned potential, and not DFT (58 atoms): 17 s on one shared H100.", "rev-vdW-DF2 relaxation of a slab, 4 runs (54 to 58 atoms): 20 to 91 s each on 16 vCPUs (AMD EPYC, Intel Xeon).", "rev-vdW-DF2 single point on a slab, with a search for lower electronic states, 3 runs (54 to 58 atoms): 14 to 145 s each on 16 vCPUs (AMD EPYC, Intel Xeon).", "r²SCAN+rVV10 single point on a slab, with a search for lower electronic states, 2 runs (54 to 58 atoms): 105 to 155 s each on 16 vCPUs (Intel Xeon).", "optB88-vdW single point on a slab, with a search for lower electronic states, 2 runs (54 to 58 atoms): 19 to 36 s each on 16 vCPUs (AMD EPYC).", "RPBE single point on a slab, with a search for lower electronic states, 2 runs (54 to 58 atoms): 16 to 32 s each on 16 vCPUs (AMD EPYC, Intel Xeon).", "rev-vdW-DF2 force constants of an adsorbate by finite differences in the DFT code (58 atoms): 246 s on 16 vCPUs (Intel Xeon)."]}